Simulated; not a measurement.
{"title": "Solution and diffusion of Ar in amorphous Ta₂N", "host": "amorphous Ta₂N", "guest": "Ar", "method": "Plane-wave PAW DFT in VASP 6.6.1, as means over periodic cells of 100 to 120 atoms that learned potentials quenched. The learned potential PET-MAD-S 1.6 mapped the guest's sites and hops. r²SCAN chose among them, and relaxed the lowest site and the highest saddle. PBEsol and RPBE are single points on those structures, scaled to their own volumes of the host, and may themselves prefer others. The searches, relaxations and vibrations used 400 eV, the k-point (¼, ¼, ¼), Gaussian smearing of 0.15 eV and, for most elements, cheaper PAW files. The final single points used 500 eV, a shifted 2×2×2 mesh and smearing of 0.1 eV, extrapolated to none, with the files N_GW_new, Ar_GW, Ta_pv. Atoms were moved without spin. r²SCAN's final run was repeated from starting moments for the glass alone, and for another structure if that or a rough test of its own gained over 0.01 eV. The lower counts, and the other methods have no spin. r²SCAN favours moments, so a few μB in a cell needn't mean that the real glass is magnetic. The potential's own forces on the glass alone were subtracted from it, and we added weak springs against the glass's rearrangements, which it puts too low. Sites and tops were ranked by DFT's single points, less the potential's estimate of their further relaxation, and it also chose the steps of DFT's relaxations. The highest saddle was converged on DFT's forces, has a negative curvature along its mode, and was relaxed to both sides. The energies of the other sites and tops are r²SCAN's single points at structures that the potential relaxed, and so are too high, and can lie over the converged saddle. The chain's neighbours and jumps are all the potential's, and its sample of places is spread evenly over the potential's ranking.", "lab_check": "This sort of case hasn't been checked against measurements. For H in metallic glasses, the same calculation mostly gave barriers that were too high, by 30 to 80%, and too low a D.", "known_errors": "Six cells with H, O or F were repeated in r²SCAN in four ways: on a 3×3×3 mesh, at 600 eV with more exact PAW files, relaxed on the final settings, and in a second program (our DFT code). The activation energy of diffusion moved by at most 0.08 eV or 6%, and the solution energy by at most 0.03 eV or 14% for H, and 0.11 eV or 3% for O and F. The search can err by more. A harder map, from another seed, changed neither energy in three cells with H. In six with O or F it left the solution energy alone, and changed the activation energy by −7 to +3%, or once by −13% through a fall of the glass's own. In three with Cl it moved the solution energy by −0.9 to +0.2 eV (up to 70%), and the activation energy by −8 to +39%. Relaxing four more sites in DFT gave a lower total energy in 2 of 12 cells with O or F, by 8 and 24% of the activation energy, perhaps through falls of the glass's own. No other guest had these tests. They came before a further search, with the guest in each host atom's place, which a cell names if it had it. Between the cells of one glass, the activation energy of diffusion has a standard deviation of about 15%. The solution energy's is 0.06 eV for H in alloys and 0.2 eV in nitrides and carbides (of a typical 0.4 eV), 0.2 to 0.3 eV for N, O and F (about 10%), 0.3 to 0.4 eV for B, C and Cl (35 to 50%), and 0.2, 0.45 and 0.7 eV for He, S and Ar (about 20%). Br's is 0.7 eV, as large as its typical value. A smaller difference between two hosts may be chance.", "the_host": {"cells": "3 periodic cells with no surface, chosen from four or five for a low energy and no strong Bragg peak, though so small a cell can be partly ordered or demixed. Learned potentials quenched them from the melt (NEP89, under 1 GPa, at about 600 K/ps; PET-MAD-S 1.6 at about 3000 K/ps), with springs to keep hot anions from pairing. The learned PET-MAD-S 1.6 annealed each briefly and kept whichever of 460 or more local disturbances, swaps of unlike atoms among them, lowered it, and r²SCAN relaxed it to about zero stress, in our DFT code, which also gave its density and modulus. Such a glass can still settle further, and a deposited film can be more porous, less pure or crystalline.", "atoms_in_a_cell": {"N": 36, "Ta": 72}, "density_g_cm3": 14.87, "rough_bulk_modulus_GPa": 240.0}, "definitions": "The guest is one added, neutral atom in a cell of fixed size. No atom is taken out, so a slow reaction with the film could end lower. Its solution energy is that of the lowest site found, over the glass and one atom's share of Ar gas, in the same method. The activation energy of permeation is that of the highest saddle on the lowest chain of hops found that repeats without end, in whichever direction is easiest, from the same zero, and can be negative. That of diffusion is the difference of the two. Both are for a dilute guest that has found the lowest site, with no pores, surfaces or other guests, and none of the three includes vibrations. A chain restores the glass once in each period, so any easier way that leaves it changed, as by trading places with its atoms, is missed. Sites at which the potential shows that the glass has had a fall of its own aren't used. Where DFT still finds that the glass's moves at the site or the saddle lower it without the guest, that energy counts from the lower glass. The guest's own damage can hide such a fall, and none is taken out of the total energies of the chain and the other places. Vibrations are the guest's own, harmonic, with the host held, and at the saddle the two highest count. All three can be real there, since the unstable mode also moves the host. A zero-point term is to be added to its energy. D can be off by several orders of magnitude, and by most when cold. It's the chain's mean squared jump times the quantum harmonic rate from the lowest site over the highest saddle, with no tunnelling, no other sites filled and no other saddles. Its mean over the cells is geometric. A partial volume comes from the rise in pressure and the host's rough bulk modulus, and so does the estimated change at a relaxed volume, which isn't included in any value. Neighbours are at most 15% farther than the nearest atom, or 28% once each distance is divided by the sum of the two covalent radii. atoms_near gives the x, y and z from the guest, in Å, of the atoms within 3.4 Å. Charges are Bader's.", "means_over_the_cells": {"solution_energy_eV": {"r²SCAN": 3.44, "PBEsol": 3.44, "RPBE": 3.75}, "activation_energy_of_permeation_eV": {"r²SCAN": 9.18, "PBEsol": 8.74, "RPBE": 9.16}, "activation_energy_of_diffusion_eV": {"r²SCAN": 5.41, "PBEsol": 5.02, "RPBE": 5.04}, "zero-point_terms_eV": {"r²SCAN": {"solution_energy": 0.04, "activation_energy_of_permeation": 0.04, "activation_energy_of_diffusion": 0.0}}, "log10_of_D_in_m²_per_s": {"25 °C": {"r²SCAN": -98.5, "PBEsol": -92.0, "RPBE": -92.2, "spread": 6.5}, "100 °C": {"r²SCAN": -80.1, "PBEsol": -74.9, "RPBE": -75.1, "spread": 5.2}, "400 °C": {"r²SCAN": -47.5, "PBEsol": -44.6, "RPBE": -44.8, "spread": 2.9}}, "log10_of_the_ideal_gas's_pressure_in_bar_that_half_fills_the_lowest_site": {"25 °C": {"r²SCAN": 65.1, "PBEsol": 65.0, "RPBE": 70.3, "spread": 5.3}, "100 °C": {"r²SCAN": 53.3, "PBEsol": 53.3, "RPBE": 57.5, "spread": 4.2}, "400 °C": {"r²SCAN": 32.4, "PBEsol": 32.4, "RPBE": 34.7, "spread": 2.3}}}, "methods_agree_on_the_sign_of": {"solution_energy": true, "activation_energy_of_permeation": true}, "methods'_spread_as_a_%_of_the_activation_energy_of_diffusion": 7, "by_cell": {"cell 1": {"search": "On the potential, 220 starts, 100 shakes of the lower sites and 634 rough paths gave sites at 85 places over 1 Å apart, and 33 saddles. No saddles were found to join 11 of the paths that were refined, which count by their highest points. Of its 186 minima, 4 weren't used, as the glass there had made a move that, on the potential, also lowers it without the guest. In its further search for the lowest site, 1014 starts had the guest in a host atom's place, and that atom in a hole beside it.", "solution_energy_eV": {"PBEsol": 3.58, "RPBE": 3.82}, "activation_energy_of_permeation_eV": {"r²SCAN": 9.35, "PBEsol": 8.88, "RPBE": 9.42}, "activation_energy_of_diffusion_eV": {"r²SCAN": 5.74, "PBEsol": 5.3, "RPBE": 5.6}, "r²SCAN": {"lowest_site": {"neighbours_Å": "N 2.71, N 2.72, Ta 2.74, N 2.81, Ta 2.82, Ta 2.86, N 2.92, N 2.97, Ta 3.17, Ta 3.30, Ta 3.38, Ta 3.47", "charge_e": -0.13, "cell's_moment_μB": {"with_the_guest": 0.0, "glass_alone": 0.0}, "wavenumbers_per_cm": "133, 189, 226", "partial_volume_Å³": 25.1, "estimated_change_at_a_relaxed_volume_eV": -0.49, "host's_largest_move_Å": "N 1.45", "without_the_guest": "the glass relaxes to another state, at +0.03 eV on the searches' settings, and with only some of those moves to one at -0.19", "atoms_near": "N -0.07 -0.88 -2.56; N -0.92 2.31 1.12; Ta 0.30 -2.40 -1.30; N 1.70 2.24 -0.11; Ta 2.64 0.44 -0.88; Ta -1.62 0.79 2.22; N -2.85 0.41 0.45; N 2.78 -0.30 1.01; N -1.57 -1.52 2.27; Ta -2.24 2.19 -0.44; Ta 2.14 1.59 1.94; Ta -2.10 -0.72 -2.54"}, "highest_saddle": {"neighbours_Å": "Ta 2.38, Ta 2.41, Ta 2.42, N 2.52, Ta 2.56, N 2.58, N 2.73", "charge_e": -0.28, "cell's_moment_μB": {"with_the_guest": 0.0, "glass_alone": 0.0}, "wavenumbers_per_cm": "184, 334, 364", "partial_volume_Å³": 22.7, "estimated_change_at_a_relaxed_volume_eV": -0.36, "host's_largest_move_Å": "N 1.00", "without_the_guest": "the glass relaxes back", "atoms_near": "Ta 0.44 -0.70 -2.24; Ta -0.13 -1.65 1.75; Ta -1.63 1.77 -0.25; N -0.53 1.99 1.44; Ta 2.36 0.84 0.55; N -0.86 1.16 -2.14; N -2.73 0.14 -0.05; Ta 2.48 -1.99 -0.58; Ta -0.10 0.73 3.19; N -1.80 -2.68 0.76"}, "total_energies_over_the_lowest_site's_on_the_searches'_settings_eV": {"an_even_sample_of_the_places": [["5 N, 7 Ta", 1.55], ["3 N, 6 Ta", 4.07], ["3 N, 5 Ta", 3.52], ["2 N, 6 Ta", 4.47], ["2 N, 5 Ta", 5.0], ["4 N, 4 Ta", 4.84], ["2 N, 4 Ta", 5.25], ["2 N, 5 Ta", 6.25], ["1 N, 5 Ta", 6.77], ["1 N, 6 Ta", 7.7]], "one_period_of_the_chain": [{"from": "2 N, 4 Ta", "site_eV": 5.0, "jump_Å": 1.8, "through": "3 N, 4 Ta", "converged_saddle_eV": 5.63}, {"from": "2 N, 4 Ta", "site_eV": 5.25, "jump_Å": 1.9, "through": "2 N, 5 Ta", "top_eV": 5.55}, {"from": "1 N, 5 Ta", "site_eV": 4.27, "jump_Å": 1.6, "through": "3 N, 6 Ta", "rough_path's_top_eV": 4.74}, {"from": "3 N, 5 Ta", "site_eV": 3.94, "jump_Å": 1.1, "through": "3 N, 7 Ta", "top_eV": 4.03}, {"from": "3 N, 4 Ta", "site_eV": 3.86, "jump_Å": 0.1, "saddle": "none on the potential"}, {"from": "3 N, 4 Ta", "site_eV": 4.45, "jump_Å": 1.5, "through": "2 N, 5 Ta", "top_eV": 5.77}, {"from": "1 N, 6 Ta", "site_eV": 5.44, "jump_Å": 1.3, "through": "2 N, 7 Ta", "top_eV": 5.47}, {"from": "2 N, 5 Ta", "site_eV": 5.25, "jump_Å": 0.1, "through": "2 N, 5 Ta", "top_eV": 5.34}, {"from": "2 N, 5 Ta", "site_eV": 4.67, "jump_Å": 2.5, "through": "1 N, 5 Ta", "top_eV": 5.58}, {"from": "1 N, 5 Ta", "site_eV": 3.44, "jump_Å": 3.4, "through": "1 N, 5 Ta", "top_eV": 5.72}, {"from": "2 N, 6 Ta", "site_eV": 3.4, "jump_Å": 0.1, "through": "1 N, 6 Ta", "top_eV": 4.14}, {"from": "1 N, 6 Ta", "site_eV": 3.44, "jump_Å": 0.4, "through": "3 N, 6 Ta", "top_eV": 4.22}, {"from": "3 N, 6 Ta", "site_eV": 4.21, "jump_Å": 1.9, "through": "2 N, 5 Ta", "rough_path's_top_eV": 4.44}, {"from": "2 N, 6 Ta", "site_eV": 3.71, "jump_Å": 1.2, "through": "2 N, 4 Ta", "top_eV": 4.41}, {"from": "3 N, 4 Ta", "site_eV": 3.95, "jump_Å": 1.6, "through": "2 N, 4 Ta", "rough_path's_top_eV": 4.97}]}}}, "cell 2": {"search": "On the potential, 220 starts, 100 shakes of the lower sites and 614 rough paths gave sites at 101 places over 1 Å apart, and 22 saddles. No saddles were found to join 6 of the paths that were refined, which count by their highest points. In its further search for the lowest site, 1032 starts had the guest in a host atom's place, and that atom in a hole beside it.", "solution_energy_eV": {"r²SCAN": 3.92, "PBEsol": 3.85, "RPBE": 4.42}, "activation_energy_of_permeation_eV": {"r²SCAN": 9.01, "PBEsol": 8.6, "RPBE": 8.89}, "activation_energy_of_diffusion_eV": {"r²SCAN": 5.08, "PBEsol": 4.75, "RPBE": 4.47}, "r²SCAN": {"lowest_site": {"neighbours_Å": "Ta 2.55, N 2.60, Ta 2.64, N 2.65, Ta 2.69, N 2.73, N 2.80, Ta 3.01, Ta 3.05, Ta 3.20", "charge_e": -0.18, "cell's_moment_μB": {"with_the_guest": 0.0, "glass_alone": 0.0}, "wavenumbers_per_cm": "175, 243, 303", "partial_volume_Å³": 19.9, "estimated_change_at_a_relaxed_volume_eV": -0.29, "host's_largest_move_Å": "N 2.15", "without_the_guest": "the glass relaxes to another state, at +0.05 eV on the searches' settings", "atoms_near": "Ta -0.23 0.60 -2.47; N -0.23 2.29 -1.20; Ta -1.15 -1.93 1.39; N -0.27 -2.57 -0.59; Ta 1.11 0.11 2.44; N -1.01 -0.03 2.54; N -2.61 -0.98 0.27; N 2.32 1.49 1.02; N -2.49 1.66 -0.18; Ta 3.00 -0.17 0.02; N 2.24 -1.57 -1.29; Ta 1.88 2.14 -1.08; Ta -1.09 2.92 0.72; Ta -2.10 -2.03 -1.48; Ta -2.77 0.71 1.65"}, "highest_saddle": {"neighbours_Å": "Ta 2.42, Ta 2.44, Ta 2.51, N 2.58, N 2.59, N 2.61, Ta 2.72, Ta 3.01, Ta 3.01", "charge_e": -0.29, "cell's_moment_μB": {"with_the_guest": 0.0, "glass_alone": 0.0}, "wavenumbers_per_cm": "177, 304, 348", "partial_volume_Å³": 25.4, "estimated_change_at_a_relaxed_volume_eV": -0.44, "host's_largest_move_Å": "Ta 0.65", "without_the_guest": "the glass relaxes back", "atoms_near": "Ta 1.65 -1.77 0.14; Ta -1.40 1.03 -1.70; Ta 0.42 2.31 0.87; N 2.38 0.06 1.00; N -2.14 -0.85 -1.18; N -0.75 0.96 2.31; Ta -1.90 -1.04 1.64; N 1.67 1.31 -1.81; N -0.33 -2.96 -0.14; Ta 0.98 -0.04 2.85; Ta -0.63 -2.02 -2.15; N -1.24 2.83 -0.32; Ta 1.61 -0.51 -2.76"}, "total_energies_over_the_lowest_site's_on_the_searches'_settings_eV": {"an_even_sample_of_the_places": [["3 N, 4 Ta", 3.37], ["1 N, 6 Ta", 3.95], ["3 N, 5 Ta", 4.47], ["2 N, 5 Ta", 4.46], ["2 N, 4 Ta", 5.36], ["2 N, 5 Ta", 5.5], ["2 N, 5 Ta", 5.94], ["1 N, 5 Ta", 5.75], ["1 N, 5 Ta", 6.55], ["7 Ta", 7.12]], "one_period_of_the_chain": [{"from": "1 N, 3 Ta", "site_eV": 3.82, "jump_Å": 2.8, "through": "3 N, 5 Ta", "converged_saddle_eV": 5.01}, {"from": "2 N, 6 Ta", "site_eV": 4.06, "jump_Å": 1.4, "through": "3 N, 6 Ta", "top_eV": 4.27}, {"from": "2 N, 7 Ta", "site_eV": 3.66, "jump_Å": 3.2, "through": "1 N, 4 Ta", "rough_path's_top_eV": 4.67}, {"from": "1 N, 6 Ta", "site_eV": 3.95, "jump_Å": 0.9, "through": "1 N, 8 Ta", "top_eV": 3.82}, {"from": "1 N, 7 Ta", "site_eV": 3.77, "jump_Å": 3.0, "through": "3 N, 3 Ta", "top_eV": 3.91}, {"from": "3 N, 4 Ta", "site_eV": 2.33, "jump_Å": 3.6, "through": "2 N, 3 Ta", "top_eV": 5.09}, {"from": "2 N, 5 Ta", "site_eV": 3.39, "jump_Å": 0.8, "through": "1 N, 3 Ta", "top_eV": 3.88}]}}}, "cell 3": {"search": "On the potential, 220 starts, 100 shakes of the lower sites and 581 rough paths gave sites at 81 places over 1 Å apart, and 17 saddles. No saddles were found to join 16 of the paths that were refined, which count by their highest points. Of its 221 minima, 32 weren't used, as the glass there had made a move that, on the potential, also lowers it without the guest. In its further search for the lowest site, 1034 starts had the guest in a host atom's place, and that atom in a hole beside it.", "solution_energy_eV": {"PBEsol": 2.89, "RPBE": 3.02}, "no_activation_energy": "DFT converged no saddle at the highest top of the lowest chain. r²SCAN's single point at the potential's structure for that top lies 6.95 eV over the lowest site, in total energy on the searches' settings.", "r²SCAN": {"lowest_site": {"neighbours_Å": "Ta 2.65, Ta 2.84, N 2.88, N 2.89, Ta 2.93, N 3.02, Ta 3.10, Ta 3.13, Ta 3.23", "charge_e": -0.16, "cell's_moment_μB": {"with_the_guest": 0.0, "glass_alone": 0.0}, "wavenumbers_per_cm": "106, 137, 192", "partial_volume_Å³": 24.4, "estimated_change_at_a_relaxed_volume_eV": -0.41, "host's_largest_move_Å": "N 3.07", "without_the_guest": "the glass relaxes to another state, at +0.19 eV on the searches' settings", "atoms_near": "Ta 0.51 -2.12 -1.51; Ta -0.23 2.56 1.20; N 0.16 2.78 -0.72; N -2.21 0.55 -1.78; Ta -0.53 0.13 -2.87; N 2.84 -0.70 0.77; Ta 1.55 -2.17 1.58; Ta -2.14 -1.88 1.27; N -1.36 -2.82 -0.59; Ta 1.82 0.28 2.65; N -3.21 -0.58 0.27"}, "total_energies_over_the_lowest_site's_on_the_searches'_settings_eV": {"an_even_sample_of_the_places": [["5 N, 9 Ta", 2.58], ["3 N, 5 Ta", 4.01], ["2 N, 5 Ta", 4.46], ["4 N, 5 Ta", 5.33], ["2 N, 5 Ta", 5.58], ["2 N, 5 Ta", 5.88], ["1 N, 5 Ta", 6.4], ["1 N, 5 Ta", 6.96], ["6 Ta", 7.25], ["6 Ta", 7.49]]}}}}, "doubts": ["Some of these results are doubtful; see the notes after them."], "notes_on_the_results": {"doubts": ["In cell 1, some or all of the glass's moves at the lowest site lead, without the guest, to a state 0.15 eV lower in r²SCAN. That energy counts from the lower glass, and the values that rest on it are unsure by as much.", "In cell 1, a site of the chain moved over 1 Å from all its sites when DFT relaxed it, so the chain may not join there as it does on the potential.", "In cell 1, the motion across the highest saddle is chiefly that of the host's atoms, so the guest's own vibrations give a poor prefactor.", "In cell 2, at the lowest site one of the host's N atoms has moved 2.2 Å, to another place. The search can miss lower sites of that sort, and the way to this one wasn't calculated.", "In cell 3, at the lowest site one of the host's N atoms has moved 3.1 Å, to another place. The search can miss lower sites of that sort, and the way to this one wasn't calculated.", "The mean activation energies are over only 2 of the 3 cells."]}, "run_times": ["r²SCAN relaxation of the glass alone, in VASP, 3 runs (108 atoms): 477 to 573 s each on 16 vCPUs (AMD EPYC).", "a map of the guest's sites and hops on the learned potential PET-MAD-S 1.6, 3 runs (109 atoms): 5,132 to 8,043 s each on 32 vCPUs (AMD EPYC).", "r²SCAN single points, relaxations and vibrations at the guest's sites, in VASP, 6 runs (109 atoms): 680 to 2,787 s each on 32 vCPUs (AMD EPYC, Intel Xeon).", "final r²SCAN single point without spin, in VASP, 10 runs (108 to 109 atoms): 808 to 1,401 s each on 32 vCPUs (AMD EPYC, Intel Xeon).", "final r²SCAN single point with spin, in VASP, 3 runs (108 atoms): 1,871 to 2,558 s each on 32 vCPUs (AMD EPYC).", "r²SCAN single points with and without spin, in VASP, 7 runs (108 to 109 atoms): 410 to 712 s each on 16 vCPUs (AMD EPYC, Intel Xeon).", "final PBEsol single point without spin, in VASP, 10 runs (108 to 109 atoms): 382 to 654 s each on 32 vCPUs (AMD EPYC, Intel Xeon).", "final RPBE single point without spin, in VASP, 10 runs (108 to 109 atoms): 334 to 755 s each on 32 vCPUs (AMD EPYC, Intel Xeon).", "r²SCAN relaxation of the glass with its guest taken out, in VASP, 13 runs (108 atoms): 582 to 3,183 s each on 16 vCPUs (AMD EPYC, Intel Xeon).", "r²SCAN single points, saddles and vibrations along the guest's chains of hops, in VASP, 3 runs (109 atoms): 3,146 to 13,364 s each on 32 vCPUs (AMD EPYC, Intel Xeon).", "the guest in the host's atoms' places, on the learned potential PET-MAD-S 1.6, 3 runs (109 atoms): 1,336 to 1,627 s each on 32 vCPUs (AMD EPYC, Intel Xeon).", "r²SCAN single points of the guest's gas or crystal, in VASP (1 atoms): 42 s on 16 vCPUs (AMD EPYC).", "PBEsol single points of the guest's gas or crystal, in VASP (1 atoms): 31 s on 16 vCPUs (AMD EPYC).", "RPBE single points of the guest's gas or crystal, in VASP (1 atoms): 34 s on 16 vCPUs (AMD EPYC)."]}